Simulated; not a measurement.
{"formula": "Y2PdZn3", "space_group": "Pmm2", "property": "plasma frequency and Fermi velocity", "method": {"name": "r²SCAN", "program": "The DFT code and BoltzTraP2 26.3.1", "known_error": "In our tests on 28 metals, its plasma frequencies missed the measured ones by 13% in the median and were mostly too high, most of all in the magnets Fe and FeSn, at 1.7 and 2.6 times the measured."}, "notes": ["BoltzTraP2 interpolated the bands from 750 irreducible k-points. The sums over the Fermi surface are at 300 K, without spin–orbit coupling. The plasma frequency is Drude's, unscreened. All electrons are taken to have one mean free path λ, which isn't calculated. Correlations that make electrons heavier are left out."], "values": {"plasma_frequency_eV": 4.59, "rms_fermi_velocity_1e5_m_per_s": 5.26, "resistivity_times_mean_free_path_1e-16_ohm_m2": 13.0, "lowest_plasma_frequency_eV": 4.21, "highest_plasma_frequency_eV": 5.07, "resistivity_times_mean_free_path_along_best_axis_1e-16_ohm_m2": 10.4, "resistivity_times_mean_free_path_along_worst_axis_1e-16_ohm_m2": 15.1}, "structure": {"cell": {"a": 3.586, "b": 4.391, "c": 7.624}, "sites": [["Y", "1a", 0, 0, 0], ["Y", "1b", 0, 0.5, 0.4745], ["Pd", "1c", 0.5, 0, 0.3232], ["Zn", "1c", 0.5, 0, 0.6622], ["Zn", "1d", 0.5, 0.5, 0.1456], ["Zn", "1d", 0.5, 0.5, 0.8167]], "relaxed_in": "r²SCAN", "starting_structure": "a calculated one from the Alexandria database"}, "ground_state": {"method": "r²SCAN", "program": "dft", "energy_above_hull_meV_per_atom": 34, "magnetic_order": "none"}, "notes_on_the_results": {"notes": ["The plasma frequency is 5.07 eV along a, 4.43 along c and 4.21 along b, with a root mean square of 4.59. On their own k-mesh, these sums have 0.58 states per eV and atom at the Fermi level.", "The resistivity times λ is 10.4 × 10⁻¹⁶ Ω m² along a, 14.8 along b and 15.1 along c, with a harmonic mean of 13.0."]}, "run_times": {"this_property": ["r²SCAN single point with band energies (6 atoms, 378 k-points, bands at 120 k-points): 21 s on 4 vCPUs (AMD EPYC).", "r²SCAN single point with band energies, 4 runs (6 atoms, 378 k-points): from 10 s (bands at 294 k-points) to 16 s (bands at 750 k-points) on 16 vCPUs (AMD EPYC), summing to 50 s.", "BoltzTraP2, band interpolation and Boltzmann transport, 3 runs (6 atoms, 7 bands): from 10 s (120 irreducible k-points) to 11 s (750 irreducible k-points) on 4 vCPUs (AMD EPYC), summing to 31 s.", "Together these used 17 vCPU-minutes."]}}